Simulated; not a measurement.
{"formula": "C9H6EuN3O7", "space_group": "P-1", "property": "orbital make-up of the electronic states", "method": {"name": "r²SCAN+rVV10, with Löwdin's projections of the states", "program": "our DFT code", "known_error": "In our tests on 61 crystals, our DFT code and VASP agreed within 0.05 eV on a centre and 1 point on a share nine times in ten, but another choice of orbitals often changes a share by 10 to 60% of itself, and typically moves a centre by 0.1 eV, or by 0.3 for an early metal's d and 0.7 for a metal's p."}, "notes": ["Our DFT code projects the states on free atoms' orbitals, made orthogonal by Löwdin's method, and our own script averages over energy, so counts and shares are approximate.", "A shell's centre is the mean energy of the middle 80% of its filled states, over all its element's atoms, and its marks are the means around their 10% and 90% points. Its count includes its share of the bonds, so a formally empty shell has one too.", "What a shell has below the lowest energy that is counted, as in the 2s bands of N, O and F, is left out, so its count can be short.", "Energies are from the valence-band top, and states are counted down to −12 eV. A shell may have gaps between its marks, so its centre is a mean and needn't be a level. Weight in a distant band can pull a mark far out, and the centre too.", "The shares of the highest filled and the lowest empty state are means over any states that are degenerate with them. Those within 0.3 eV can differ, since a flatter band nearby can outweigh that state.", "The rest of the states lies in shells that aren't named, such as most elements' outer s, or in no orbital, as between the atoms. Most metals' empty p shells aren't projected on, so their neighbours' counts and shares take in part of that weight.", "The d shell of Eu is wide enough to take in part of the neighbours' states, so its weight in the filled states can be too high.", "These states are calculated without spin–orbit coupling, which would split Eu 4f.", "The remaining notes are on the crystal's structure and ground state.", "r²SCAN puts Eu's filled 4f levels too high, which narrows the gap of a compound of divalent Eu or closes it, and its volume can be 5% too small. It also binds trivalent Eu too weakly, by about 0.6 eV for each Eu atom beyond its usual error, in our test against measurement.", "Beside the open 4f shell of trivalent Ce, Eu or Yb, the gap in r²SCAN+rVV10 usually opens at the 4f levels, and was 4 to 8 times too narrow in our tests on five oxides.", "r²SCAN+rVV10 can choose the wrong magnetic order, or give one to a crystal that really has none."], "caution": "The crystal's structure or ground state is in some doubt; see the notes after the results.", "values": {"filled_shells": {"Eu 5d": {"electrons_per_atom": 1.1, "centre_eV": -4.43, "lower_mark_eV": -7.9, "upper_mark_eV": -1.6}, "Eu 4f": {"electrons_per_atom": 6.2, "centre_eV": -1.07, "lower_mark_eV": -1.9, "upper_mark_eV": -0.6}, "C 2p": {"electrons_per_atom": 2.2, "centre_eV": -5.72, "lower_mark_eV": -9.8, "upper_mark_eV": -2.0}, "O 2p": {"electrons_per_atom": 4.7, "centre_eV": -3.81, "lower_mark_eV": -7.5, "upper_mark_eV": -1.1}, "N 2p": {"electrons_per_atom": 3.3, "centre_eV": -4.74, "lower_mark_eV": -9.6, "upper_mark_eV": -0.9}, "H 1s": {"electrons_per_atom": 0.5, "centre_eV": -6.73, "lower_mark_eV": -9.4, "upper_mark_eV": -3.9}}, "shares_within_0.3_eV_of_the_valence_band_top_percent": {"N 2p": 38, "O 2p": 38, "C 2p": 15, "Eu 4f": 7, "Eu 5d": 1, "the rest": 2}, "shares_within_0.3_eV_of_the_conduction_band_bottom_percent": {"Eu 4f": 80, "O 2p": 12, "N 2p": 4, "C 2p": 2, "Eu 5d": 1, "the rest": 1}, "shares_of_the_highest_filled_state_percent": {"O 2p": 38, "N 2p": 38, "C 2p": 13, "Eu 4f": 9, "the rest": 2}, "shares_of_the_lowest_empty_state_percent": {"Eu 4f": 87, "O 2p": 7, "N 2p": 4, "C 2p": 1, "the rest": 1}, "other_spins_edge_below_the_valence_band_top_eV": 0.11, "other_spins_edge_above_the_conduction_band_bottom_eV": 2.18, "top_and_bottom_have_opposite_spins": false}, "structure": {"cell": {"a": 7.02, "b": 7.93, "c": 10.137, "alpha": 92.49, "beta": 100.06, "gamma": 103.52}, "sites": [["Eu", "2i", 0.214, 0.2104, 0.0804], ["C", "2i", 0.0587, 0.8794, 0.2378], ["C", "2i", 0.093, 0.5507, 0.9741], ["C", "2i", 0.1507, 0.7491, 0.4884], ["C", "2i", 0.166, 0.9999, 0.3534], ["C", "2i", 0.2097, 0.9358, 0.4785], ["C", "2i", 0.3026, 0.0536, 0.5904], ["C", "2i", 0.3075, 0.281, 0.4428], ["C", "2i", 0.3503, 0.2292, 0.5726], ["C", "2i", 0.4957, 0.0424, 0.9326], ["O", "2i", 0.013, 0.9399, 0.123], ["O", "2i", 0.0752, 0.6806, 0.9118], ["O", "2i", 0.1818, 0.6767, 0.5945], ["O", "2i", 0.2478, 0.4945, 0.9989], ["O", "2i", 0.4062, 0.1614, 0.9173], ["O", "2i", 0.4215, 0.0174, 0.1523], ["O", "2i", 0.4663, 0.6008, 0.8001], ["N", "2i", -0.0059, 0.2886, 0.7511], ["N", "2i", 0.0543, 0.6542, 0.3712], ["N", "2i", 0.2179, 0.1706, 0.3352], ["H", "2i", -0.0105, 0.5246, 0.3763], ["H", "2i", 0.3365, 0.0072, 0.6884], ["H", "2i", 0.3465, 0.4177, 0.4245], ["H", "2i", 0.3759, 0.6526, 0.74], ["H", "2i", 0.3904, 0.5523, 0.8685], ["H", "2i", 0.4175, 0.3252, 0.6577]], "relaxed_in": "r²SCAN+rVV10", "starting_structure": "a measured one from the Crystallography Open Database"}, "ground_state": {"method": "r²SCAN+rVV10", "program": "our DFT code", "energy_above_hull_meV_per_atom": 178, "magnetic_order": "ferromagnetic", "kind_of_order_is_decided_in_this_method": false}, "notes_on_the_results": {"notes": ["The remaining notes are on the crystal's structure and ground state.", "Its Eu has a moment of about 6 μB, which marks it as trivalent, or nearly so. The real trivalent ion has no moment in its ground state, since its orbital moment, which is left out here, cancels its spin. r²SCAN+rVV10 also puts its one empty majority-spin 4f level at or just above the Fermi level, which closes any real gap or makes it far too narrow.", "The magnetic order is undecided, since the lowest states are too close to rank with confidence."]}, "run_times": {"this_property": ["Our DFT code, r²SCAN+rVV10 single point with density of states (52 atoms, 60 k-points, 432-point k-mesh for the density of states, spin-polarised): 6.8 min on 16 vCPUs (AMD EPYC)."]}}